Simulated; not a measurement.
{"formula": "Zr6NiIr5", "space_group": "Immm", "property": "electric field gradients and quadrupole couplings", "method": {"name": "r²SCAN", "program": "our DFT code", "known_error": "These runs use's own PAW data, which differ from the ground state's."}, "notes": ["The gradients are for atoms at rest. Vzz is the tensor's principal value of largest size. A coupling is the size of eQVzz/h, for the isotope's tabulated quadrupole moment Q (Stone, IAEA, INDC(NDS)-0833, 2021). A site's number counts its element's sites in the structure's order.", "Spin–orbit coupling is left out, which can move the gradients at and beside Ir. In our tests it moved some heavy elements' by next to nothing, and Bi's in Bi₂Se₃ by over half."], "caution": "Some of these results are doubtful; see the notes after them.", "structure": {"cell": {"a": 4.559, "b": 6.723, "c": 13.781}, "sites": [["Zr", "4g", 0, 0.2404, 0], ["Zr", "8l", 0, 0.256, 0.3356], ["Ni", "2b", 0, 0.5, 0.5], ["Ir", "2c", 0.5, 0.5, 0], ["Ir", "4i", 0, 0, 0.1779], ["Ir", "4j", 0.5, 0, 0.3402]], "relaxed_in": "r²SCAN", "starting_structure": "a calculated one from the Alexandria database"}, "values": {"sites": {"Zr1": {"Vzz_1e21_V_per_m2": 1.78, "asymmetry": 0.68, "isotope": "91Zr", "quadrupole_coupling_size_MHz": 7.58, "highest_NQR_line_MHz": 2.12}, "Zr2": {"Vzz_1e21_V_per_m2": 1.66, "asymmetry": 0.8, "isotope": "91Zr", "quadrupole_coupling_size_MHz": 7.08, "highest_NQR_line_MHz": 1.93}, "Ni": {"Vzz_1e21_V_per_m2": -1.21, "asymmetry": 0.32, "isotope": "61Ni", "quadrupole_coupling_size_MHz": 4.75, "highest_NQR_line_MHz": 2.42}, "Ir1": {"Vzz_1e21_V_per_m2": -4.89, "asymmetry": 0.06, "Vzz_axis": "along b", "isotope": "191Ir", "quadrupole_coupling_size_MHz": 96.5, "highest_NQR_line_MHz": 48.3}, "Ir2": {"Vzz_1e21_V_per_m2": 8.72, "asymmetry": 0.16, "Vzz_axis": "along b", "isotope": "191Ir", "quadrupole_coupling_size_MHz": 172, "highest_NQR_line_MHz": 86.4}, "Ir3": {"Vzz_1e21_V_per_m2": 4.25, "asymmetry": 0.24, "Vzz_axis": "along b", "isotope": "191Ir", "quadrupole_coupling_size_MHz": 83.9, "highest_NQR_line_MHz": 42.4}}}, "ground_state": {"method": "r²SCAN", "program": "our DFT code", "energy_above_hull_meV_per_atom": 99, "magnetic_order": "none"}, "notes_on_the_results": {"notes": ["At Ir2, a coarser mesh of k-points changes the gradient by 6%.", "At Ir3, a coarser mesh of k-points changes the gradient by 9%.", "By Löwdin's projections in our DFT code, Ir1's d orbitals hold 8.00 electrons, and dxy + dx²−y² − (dxz + dyz)/2 − dz² is −0.04, with z along the axis of Vzz; Ir2's d orbitals hold 8.02 electrons, and dxy + dx²−y² − (dxz + dyz)/2 − dz² is −0.03, with z along the axis of Vzz; Ir3's d orbitals hold 8.02 electrons, and dxy + dx²−y² − (dxz + dyz)/2 − dz² is −0.06, with z along the axis of Vzz. These counts move charge from anions to cations, so they compare only between sites with like neighbours, and to about 0.03 electron. A positive imbalance makes Vzz more positive, but uneven p orbitals, which aren't counted, often outweigh it.", "The gradient at Ir1, Ir2 and Ir3 is less sure than the known error says.", "The gradient at Ni is less sure than the known error says. In our repeats of gradients over 0.3 × 10²¹ V/m² that passed our other checks, our DFT code's and VASP's sizes differed by over a quarter at 17 of 48 sites of Ni, against 4% of the sites of most other elements.", "At Zr1, Zr2 and Ni, a coarser mesh of k-points may change the gradient by up to a quarter, or by 0.04 × 10²¹ V/m² where it is small.", "Where the asymmetry is near 1, Vzz's sign and axis say little.", "The remaining notes are on the crystal's structure and ground state.", "The crystal's relaxation began in space group C2/m with 12 atoms in the primitive cell, and ended within 0.03 Å of the higher symmetry of space group Immm."]}, "run_times": {"this_property": ["Our DFT code, r²SCAN single point with electric field gradients (12 atoms, 960 k-points): 46 s on 16 vCPUs (Intel Xeon).", "Our DFT code, r²SCAN single point with electric field gradients on a coarser k-mesh as a check (12 atoms, 432 k-points): 87 s on 4 vCPUs (Intel Xeon).", "Our DFT code, r²SCAN single point (12 atoms, 432 k-points): 22 s on 16 vCPUs (Intel Xeon).", "Together these used 24 vCPU-minutes."]}}